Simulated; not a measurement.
{"formula": "YSc2Mg", "space_group": "Immm", "property": "relaxed structure and formation energy", "method": {"name": "r²SCAN", "program": "dft", "known_error": "On alloys and other crystals with few anions or none in our tests, it missed measured formation enthalpies by 0.05 eV per atom and volumes by 1.5% on average. Its competing phases and elements may have used any of our builds. Put on one zero, their energies agreed within 0.13 meV per atom in nine of ten, but about one magnetic run in fifty ended in another state."}, "notes": ["A learned potential took the relaxation's first steps, and DFT finished it. No distortion of lower symmetry was looked for, except any that an order of spins or orbitals brings, so the crystal may be unstable against one.", "The hull is built from a list of measured and predicted phases of these elements, in the same method. Most of those were relaxed by a learned potential and then loosely by DFT, which in a few left the potential's cell as it was.", "In our tests the cohesive energies of 22 transition metals missed by 0.4 eV per atom on average, and a compound carries its elements' errors in proportion.", "The states at the Fermi level are averaged over about 0.1 eV.", "The formation energy is relative to hcp Y (ferromagnetic in r²SCAN, unlike the real metal; the moments lower that metal by about 40 meV per Y atom), hcp Sc (ferromagnetic in r²SCAN, unlike the real metal; the moments lower that metal by about 40 meV per Sc atom) and hcp Mg.", "Our list of phases has no other structure of this formula, so none was compared."], "caution": "Some of these results are doubtful; see the notes after them.", "values": {"formation_energy_eV_per_atom": 0.013, "energy_above_hull_meV_per_atom": 69, "cohesive_energy_eV_per_atom": 3.46, "band_gap_eV": 0.0, "states_at_fermi_level_per_eV_per_atom": 1.29, "unenhanced_sommerfeld_coefficient_mJ_per_K2_per_mol_of_atoms": 3.04, "density_g_per_cm3": 3.2, "volume_Å3_per_atom": 26.31, "magnetic_order": "antiferromagnetic", "kind_of_order_is_decided_in_this_method": true, "net_moment_μB_per_formula_unit": 0.0, "dimensions_of_bonding": 3, "is_polar": false, "nearest_neighbours_Å": {"Sc–Mg": 3.08, "Y–Mg": 3.22}, "neighbours": {"Y": "4 Mg at 3.22 Å, 8 Sc (4 at 3.48 and 4 at 3.63 Å) and 2 Y at 3.65 Å", "Sc": "2 Mg at 3.08 Å, 6 Sc (4 at 3.25 and 2 at 3.65 Å) and 4 Y (2 at 3.48 and 2 at 3.63 Å)", "Mg": "4 Sc at 3.08 Å, 4 Y at 3.22 Å and 2 Mg at 3.65 Å"}, "lowest_mixture_of_other_formulas": [{"formula": "YMg", "space_group": "Pm-3m", "share_of_atoms": 0.5, "formation_energy_eV_per_atom": -0.112, "structure_is_from": "the Materials Project"}, {"formula": "Sc", "share_of_atoms": 0.5}], "energy_above_that_mixture_meV_per_atom": 69}, "structure": {"cell": {"a": 3.649, "b": 5.297, "c": 10.891}, "sites": [["Y", "2a", 0, 0, 0], ["Sc", "4j", 0.5, 0, 0.2722], ["Mg", "2c", 0.5, 0.5, 0]], "relaxed_in": "r²SCAN", "before_relaxation": {"source": "a calculated one from the Alexandria database", "space_group": "Immm", "cell": {"a": 3.634, "b": 5.246, "c": 10.883}, "sites": [["Y", "2a", 0, 0, 0], ["Sc", "4j", 0.5, 0, 0.2711], ["Mg", "2c", 0.5, 0.5, 0]]}}, "notes_on_the_results": {"notes": ["Only some starts reach its moments, and DFT often gives such a metal moments that the real one lacks, so this one's may not be real."]}, "run_times": {"relaxation_and_ground_state": ["The learned potential PET-MAD, first guess at the structure, which DFT may not use (4 atoms): 15 s on 4 vCPUs (AMD EPYC).", "r²SCAN single point, 15 runs: from 8 s (4 atoms, 432 k-points, light settings) to 43 s (8 atoms, 160 k-points, spin-polarised, light settings) on 4 vCPUs (Intel Xeon), summing to 4.7 min.", "r²SCAN single point, 8 runs (8 atoms, spin-polarised): from 6 s (200 k-points, light settings) to 47 s (972 k-points) on 16 vCPUs, summing to 3.5 min.", "r²SCAN relaxation, 4 runs: from 9 s (4 atoms, 432 k-points, spin-polarised, 6 steps) to 32 s (8 atoms, 192 k-points, spin-polarised, 5 steps) on 16 vCPUs, summing to 68 s.", "r²SCAN single point with band energies (8 atoms, 972 k-points, bands at 302 k-points, spin-polarised): 2.2 min on 16 vCPUs (AMD EPYC).", "Together these used 2.1 vCPU-hours."]}}